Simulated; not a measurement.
{"formula": "ThOS", "space_group": "P4/nmm", "property": "the gap and the moments in a hybrid functional", "method": {"name": "a hybrid functional, starting from the crystal as relaxed in r²SCAN", "program": "dft", "settings": {"hybrid": "B3LYP"}, "run_in": "B3LYP", "as_run": ["The DFT code calculated the crystal as relaxed in r²SCAN, with no atom moved, in B3LYP, which has 20% exact exchange at every range, with parameters fitted to molecules."], "in_general": "Bands and any moments are made self-consistent in the hybrid from the ground state's magnetic order, with atoms held and without spin–orbit coupling. The less a crystal screens, the more exact exchange it needs. In our tests against 125 nonmagnetic solids' measured gaps, HSE06 was mostly nearer where PBE0 gave under 5 eV, which averaged 0.5 too wide. PBE0 was nearer above. Beyond 6.5 eV both fell short. The DFT code gives the levels and the moments, and our own scripts find the band edges among them."}, "notes": ["The DFT code calculated the crystal as relaxed in r²SCAN, with no atom moved, in B3LYP, which has 20% exact exchange at every range, with parameters fitted to molecules."], "values": {"band_gap_by_B3LYP_in_eV": 2.61}, "structure": {"origin_choice": 2, "cell": {"a": 3.977, "c": 6.772}, "sites": [["Th", "2c", 0.25, 0.25, 0.1995], ["O", "2a", 0.75, 0.25, 0], ["S", "2c", 0.25, 0.25, 0.6393]], "relaxed_in": "r²SCAN", "starting_structure": "a measured one from the Crystallography Open Database"}, "notes_on_the_results": {"notes": ["Band gap (B3LYP): 2.61 eV, direct, at Γ. r²SCAN's own gap is 1.53 eV, and direct."]}, "run_times": {"this_calculation": ["B3LYP single point (6 atoms, 108 k-points): 11 s on 16 vCPUs (AMD EPYC)."]}}